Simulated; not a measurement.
{"formula": "ReO3", "space_group": "Pm-3m", "property": "plasma frequency and Fermi velocity", "method": {"name": "r²SCAN", "program": "The DFT code and BoltzTraP2 26.3.1", "known_error": "In our tests on 28 metals, its plasma frequencies missed the measured ones by 13% in the median and were mostly too high, most of all in the magnets Fe and FeSn, at 1.7 and 2.6 times the measured."}, "notes": ["BoltzTraP2 interpolated the bands from 146 irreducible k-points. The sums over the Fermi surface are at 300 K, without spin–orbit coupling. The plasma frequency is Drude's, unscreened. All electrons are taken to have one mean free path λ, which isn't calculated. Correlations that make electrons heavier are left out."], "structure": {"cell": {"a": 3.746}, "sites": [["Re", "1a", 0, 0, 0], ["O", "3d", 0.5, 0, 0]], "relaxed_in": "r²SCAN", "starting_structure": "a measured one from the Crystallography Open Database"}, "values": {"plasma_frequency_eV": 5.86, "rms_fermi_velocity_1e5_m_per_s": 9.06, "resistivity_times_mean_free_path_1e-16_ohm_m2": 13.0}, "measured": ["The measured plasma energy is 5.5 eV, by Drude analysis of optical data, on a bulk sample (assessed by Ghosh et al., Journal of the American Chemical Society, 2019)."], "ground_state": {"method": "r²SCAN", "program": "dft", "energy_above_hull_meV_per_atom": 0, "magnetic_order": "none"}, "notes_on_the_results": {"notes": ["On their own k-mesh, these sums have 0.21 states per eV and atom at the Fermi level."]}, "run_times": {"this_property": ["r²SCAN single point with band energies, 3 runs (4 atoms, 864 k-points): from 5 s (bands at 60 k-points) to 6 s (bands at 320 k-points) on 4 vCPUs (AMD EPYC), summing to 17 s.", "BoltzTraP2, band interpolation and Boltzmann transport, 2 runs (4 atoms, 3 bands): 6 s (60 irreducible k-points) and 6 s (146 irreducible k-points) on 4 vCPUs (Intel Xeon).", "Together these used 1.9 vCPU-minutes."]}}